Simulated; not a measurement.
{"formula": "Tl2TeBr6", "space_group": "P4/mnc", "property": "the gap and the moments in HISS, a hybrid with two range separations", "method": {"name": "a middle-range hybrid, starting from the crystal as relaxed in r²SCAN+rVV10", "program": "dft", "run_in": "HISS", "in_general": "HISS has exact exchange only at middle range (Lucero et al., 2012). Spin–orbit coupling and zero-point motion are left out. Allowing for those, in our tests it usually beat HSE06 in main-group semiconductors above 1.5 eV (tetrahedral ones mostly within 0.3), copper and silver halides, and wide-gap ionic crystals, though there it stays too narrow. Narrower gaps were too wide, and transition-metal oxides' by up to 3 eV. The DFT code gives the levels and the moments, and our own scripts find the band edges among them.", "caveats": ["Spin–orbit coupling, which is left out, may narrow this gap. In our tests on 202 insulators with thallium, pooled over methods from PBE and r²SCAN to hybrids and G₀W₀, it took 0.15 eV off the gap in the median, and up to 1.0.", "The authors of HISS fitted its three parameters partly to the band gaps of a small set of solids, and this crystal may have been among them."]}, "notes": ["The DFT code calculated the crystal as relaxed in r²SCAN+rVV10, with no atom moved, in HISS, which has exact exchange only at middle range, on PBE: at most 36%, where two electrons are 0.8 Å apart, and none where they meet or are far apart."], "values": {"band_gap_by_HISS_in_eV": 2.84, "excess_of_the_least_direct_gap_over_the_band_gap_by_HISS_in_eV": 0.22}, "structure": {"cell": {"a": 7.28, "c": 10.987}, "sites": [["Tl", "4d", 0, 0.5, 0.25], ["Te", "2a", 0, 0, 0], ["Br", "4e", 0, 0, 0.2476], ["Br", "8h", 0.2052, 0.3097, 0]], "relaxed_in": "r²SCAN+rVV10", "starting_structure": "a measured one from the Crystallography Open Database"}, "notes_on_the_results": {"notes": ["Band gap (HISS): 2.84 eV, indirect, from Γ to R. The least direct gap is 3.06 eV, at R. Spin–orbit coupling, which is left out, may narrow this gap. In our tests on 202 insulators with thallium, pooled over methods from PBE and r²SCAN to hybrids and G₀W₀, it took 0.15 eV off the gap in the median, and up to 1.0. r²SCAN+rVV10's own gap is 2.21 eV, from M to R, and its least direct gap is 2.41 eV."]}, "run_times": {"this_calculation": ["HISS single point with band energies (18 atoms, 32 k-points, bands at 1 k-point): 47 s on 32 vCPUs (AMD EPYC)."]}}